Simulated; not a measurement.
{"formula": "C30H40S2", "space_group": "P-1", "property": "spin–orbit splittings at the band edges", "method": {"name": "r²SCAN with spin–orbit coupling", "program": "dft", "known_error": "In our tests on 11 semiconductors with no atom heavier than tellurium, r²SCAN's split-off energies were typically 5% under the measured ones (in Carrier and Wei, arXiv:cond-mat/0403409), while its gaps are usually too narrow, and its spin splittings have had only one test against measurement (Sakano et al., arXiv:1205.3005)."}, "notes": ["The bands, and so the gap, were made self-consistent with spin–orbit coupling, with no atom moved.", "The crystal has an inversion, which with time reversal keeps every level twofold, so no band's spins are split.", "Coordinates of k are in the reciprocal axes of the conventional cell.", "The remaining notes are on the crystal's structure and ground state.", "In a crystal of molecules, the gap in r²SCAN+rVV10 was typically 35 to 45% narrower than by G₀W₀ in our tests."], "values": {"r²SCAN_gap_without_the_coupling_eV": 2.89, "r²SCAN_gap_with_the_coupling_eV": 2.89, "valence_top_at": "near k = (0, 0.5, −0.17)", "conduction_bottom_at": "zone-boundary point k = (0.5, 0, 0)", "valence_spin_splitting_meV": 0, "valence_spin_splitting_coefficient_α_eV_Å": 0, "conduction_spin_splitting_meV": 0, "conduction_spin_splitting_coefficient_α_eV_Å": 0}, "structure": {"cell": {"a": 5.073, "b": 10.769, "c": 11.795, "alpha": 107.78, "beta": 98.92, "gamma": 89.99}, "sites": [["C", "2i", 0.0191, 0.3723, 0.1781], ["C", "2i", 0.0329, 0.7661, 0.8659], ["C", "2i", 0.0885, 0.0377, 0.9806], ["C", "2i", 0.1089, 0.1736, 0.0405], ["C", "2i", 0.1932, 0.4159, 0.1196], ["C", "2i", 0.1916, 0.6584, 0.2324], ["C", "2i", 0.2054, 0.9045, 0.3342], ["C", "2i", 0.2069, 0.8444, 0.83], ["C", "2i", 0.2328, 0.1487, 0.4394], ["C", "2i", 0.2333, 0.9763, 0.8864], ["C", "2i", 0.2584, 0.3905, 0.5503], ["C", "2i", 0.2954, 0.5508, 0.1349], ["C", "2i", 0.3091, 0.7919, 0.2415], ["C", "2i", 0.3329, 0.0365, 0.345], ["C", "2i", 0.3623, 0.2815, 0.4539], ["H", "2i", -0.0266, 0.6574, 0.2115], ["H", "2i", -0.0121, 0.9062, 0.3097], ["H", "2i", 0.0154, 0.1517, 0.4154], ["H", "2i", 0.0439, 0.3989, 0.5254], ["H", "2i", 0.0715, 0.5636, 0.7498], ["H", "2i", 0.2393, 0.64, 0.3195], ["H", "2i", 0.2401, 0.8882, 0.4226], ["H", "2i", 0.2667, 0.1298, 0.5266], ["H", "2i", 0.2447, 0.5713, 0.0486], ["H", "2i", 0.2888, 0.37, 0.6365], ["H", "2i", 0.2655, 0.8069, 0.1527], ["H", "2i", 0.2926, 0.0539, 0.2571], ["H", "2i", 0.322, 0.799, 0.7592], ["H", "2i", 0.3253, 0.3016, 0.3673], ["H", "2i", 0.3577, 0.4854, 0.5646], ["H", "2i", 0.3697, 0.036, 0.86], ["H", "2i", 0.5149, 0.555, 0.1535], ["H", "2i", 0.4201, 0.7218, 0.523], ["H", "2i", 0.5279, 0.7929, 0.2633], ["H", "2i", 0.4489, 0.9658, 0.6326], ["S", "2i", 0.3005, 0.2875, 0.0091]], "relaxed_in": "r²SCAN+rVV10", "starting_structure": "a measured one from the Crystallography Open Database"}, "ground_state": {"method": "r²SCAN+rVV10", "program": "dft", "energy_above_hull_meV_per_atom": 72, "magnetic_order": "none"}, "notes_on_the_results": {"notes": ["Without the coupling, neither edge is a threefold level that lies clear of the other bands, so no split-off energy is given.", "The remaining notes are on the crystal's structure and ground state.", "Its volume ends 9% smaller than in the measured structure from which it began. The calculation leaves out thermal and zero-point expansion."]}, "run_times": {"this_property": ["r²SCAN single point, 2 runs (72 atoms): 6 s (20 k-points) and 12 s (72 k-points) on 16 vCPUs (AMD EPYC).", "r²SCAN single point with band energies, 3 runs (72 atoms, 20 k-points): from 13 s (bands at 15 k-points) to 22 s (bands at 81 k-points) on 16 vCPUs, summing to 51 s.", "r²SCAN+SOC single point with band energies (72 atoms, 20 k-points, with a search for the band edges over many further k-points): 28 s on 16 vCPUs (AMD EPYC).", "Together these used 26 vCPU-minutes."]}}